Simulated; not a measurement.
{"formula": "ThRhP", "space_group": "P6_3/mmc", "property": "relaxed structure and formation energy", "method": {"name": "r²SCAN", "program": "our DFT code", "known_error": "On compounds other than oxides and halides in our tests, it missed measured formation enthalpies by 0.06 eV per atom and volumes by 1.6% on average. Its competing phases and elements may have used any of our builds. Put on one zero, their energies agreed within 0.13 meV per atom in nine of ten, but about one magnetic run in fifty ended in another state."}, "notes": ["A learned potential took the relaxation's first steps, and DFT finished it. No distortion of lower symmetry was looked for, except any that an order of spins or orbitals brings, so the crystal may be unstable against one.", "The values with spin–orbit coupling rest on a further run, with no atom moved. All the others leave it out. In our tests on ThN and ThTe, the coupling raised the formation energy by 0.01 eV per atom in our DFT code, but by 0.06 and 0.03 in VASP.", "The hull is built from a list of measured and predicted phases of these elements, in the same method. Most of those were relaxed by a learned potential and then loosely by DFT, which in a few left the potential's cell as it was.", "In our tests the cohesive energies of 22 transition metals missed by 0.4 eV per atom on average, and a compound carries its elements' errors in proportion.", "In our tests the cohesive energies of Th to Cm missed by up to 1 eV per atom.", "The states at the Fermi level are averaged over about 0.1 eV.", "The formation energy is relative to fcc Th, fcc Rh and black P (measured enthalpies usually start from red P or else from white P, which lies higher).", "Thorium has no stable isotope, so this crystal is radioactive."], "values": {"formation_energy_eV_per_atom": -1.45, "energy_above_hull_meV_per_atom": 0, "cohesive_energy_eV_per_atom": 6.37, "band_gap_eV": 0.0, "states_at_fermi_level_per_eV_per_atom": 0.33, "unenhanced_sommerfeld_coefficient_mJ_per_K2_per_mol_of_atoms": 0.79, "density_g_per_cm3": 10.29, "volume_Å3_per_atom": 19.69, "magnetic_order": "none", "formation_energy_with_spin_orbit_eV_per_atom": -1.451, "band_gap_with_spin_orbit_eV": 0.0, "states_at_fermi_level_with_spin_orbit_per_eV_per_atom": 0.39, "dimensions_of_bonding": 3, "is_polar": false, "nearest_neighbours_Å": {"Rh–P": 2.42, "Th–Rh": 3.1}, "neighbours": {"Th": "6 Rh at 3.10 Å, 6 P at 3.10 Å and 2 Th at 3.90 Å [ThP₆ octahedron, angles 85 to 95°]", "Rh": "3 P at 2.42 Å and 6 Th at 3.10 Å [RhP₃ trigonal plane]", "P": "3 Rh at 2.42 Å and 6 Th at 3.10 Å"}, "lowest_mixture_of_other_formulas": [{"formula": "Th2RhP2", "space_group": "P6_3/mmc", "share_of_atoms": 0.677, "formation_energy_eV_per_atom": -1.573, "structure_is_from": "Alexandria"}, {"formula": "Th2Rh6P", "space_group": "Fm-3m", "share_of_atoms": 0.188, "formation_energy_eV_per_atom": -1.025, "structure_is_from": "Alexandria"}, {"formula": "Th2Rh7P4", "space_group": "Pmn2_1", "share_of_atoms": 0.135, "formation_energy_eV_per_atom": -1.127, "structure_is_by_analogy": true}], "energy_above_that_mixture_meV_per_atom": -40}, "structure": {"cell": {"a": 4.184, "c": 7.792}, "sites": [["Th", "2a", 0, 0, 0], ["Rh", "2c", "1/3", "2/3", 0.25], ["P", "2d", "1/3", "2/3", 0.75]], "relaxed_in": "r²SCAN", "before_relaxation": {"source": "a calculated one from the Alexandria database", "space_group": "P6_3/mmc", "cell": {"a": 4.205, "c": 7.747}, "sites": [["Th", "2a", 0, 0, 0], ["Rh", "2c", "1/3", "2/3", 0.25], ["P", "2d", "1/3", "2/3", 0.75]]}}, "notes_on_the_results": {"notes": ["Through its 6 P, Th shares faces with 2 Th, edges with 6 Th and 6 Rh, and corners with 12 Th (Th–P–Th 134°) and 6 Rh. Through its 3 P, Rh shares edges with 6 Th, and corners with 6 Th and 6 Rh (Rh–P–Rh 120°).", "Another structure of this formula, one from our own calculations in space group P-3m1, lies 3 meV per atom below the crystal, which counts as a tie, and has nearly the same volume.", "No lower state came from starting with parallel spins."]}, "run_times": {"relaxation_and_ground_state": ["The learned potential PET-MAD, first guess at the structure, which DFT may not use (6 atoms): 15 s on 4 vCPUs (Intel Xeon).", "Our DFT code, r²SCAN single point, 5 runs (6 atoms): from 9 s (405 k-points, light settings) to 15 s (1,008 k-points) on 4 vCPUs (Intel Xeon), summing to 65 s.", "Our DFT code, r²SCAN relaxation (6 atoms, 405 k-points, 5 steps): 17 s on 4 vCPUs (Intel Xeon).", "Our DFT code, r²SCAN relaxation (6 atoms, 1,008 k-points, 4 steps): 11 s on 16 vCPUs (Intel Xeon).", "Our DFT code, r²SCAN single point with band energies (6 atoms, 500 k-points, bands at 168 k-points): 16 s on 4 vCPUs (Intel Xeon).", "Our DFT code, r²SCAN single point with density of states (6 atoms, 196 k-points, 1,568-point k-mesh for the density of states): 14 s on 4 vCPUs (Intel Xeon).", "Our DFT code, r²SCAN+SOC single point with density of states (6 atoms, 196 k-points, 1,568-point k-mesh for the density of states): 16 s on 16 vCPUs (Intel Xeon).", "Together these used 16 vCPU-minutes."]}}